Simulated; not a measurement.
{"formula": "BaAg2SiSe2S2", "space_group": "C2", "property": "refractive index and optical absorption", "method": {"name": "r²SCAN+rVV10 by independent particles, moved to HSE06's gap, without excitons, local fields, phonons or spin–orbit coupling", "program": "dft", "known_error": "In our tests on 54 crystals with direct gaps over 1.2 eV, it missed the refractive index measured below the gap by 3% on average, while Abbe numbers were about a quarter too high, and absorption near the edge was often only half the measured."}, "notes": ["The onsets share the error of HSE06's gap. In our tests on 80 compounds of Cu or Ag, HSE06 missed the measured gap by 0.35 eV on average, and was usually too narrow.", "Coordinates of k are in the reciprocal axes of the conventional cell.", "The remaining notes are on the crystal's structure and ground state.", "r²SCAN+rVV10 puts Cu's and Ag's filled d levels too high, so such a compound's gap is typically 0.6 to 1.1 eV too narrow, and can close."], "caution": "Some of these results are doubtful; see the notes after them.", "structure": {"cell": {"a": 10.534, "b": 6.846, "c": 7.009, "beta": 130.06}, "sites": [["Ag", "4c", 0.197, 0, 0.6848], ["Ba", "2a", 0, 0.0231, 0], ["Si", "2b", 0, 0.4932, 0.5], ["Se", "4c", 0.1475, 0.6894, 0.8432], ["S", "4c", 0.1583, 0.3188, 0.48]], "relaxed_in": "r²SCAN+rVV10", "starting_structure": "a calculated one from the Open Quantum Materials Database"}, "values": {"refractive_index_at_long_wavelengths": 2.47, "electronic_permittivity": 6.11, "refractive_index_at_589_nm": 2.64, "refractive_index_at_589_nm_by_polarisation": {"at 27° from a": 2.52, "at 13° from c": 2.69, "along b": 2.71}, "birefringence_at_long_wavelengths": 0.154, "birefringence_at_589_nm": 0.194, "abbe_number": null, "onset_of_direct_absorption_at_1_per_μm_eV": 2.87, "onset_above_band_gap_eV": 1.32, "onset_of_direct_absorption_at_10_per_μm_eV": 3.42, "direct_absorption_at_589_nm_per_μm": 0.12, "efficiency_of_an_ideal_solar_cell_0.5_μm_thick_by_direct_absorption_percent": 5.9}, "ground_state": {"method": "r²SCAN+rVV10", "program": "dft", "energy_above_hull_meV_per_atom": 12, "magnetic_order": "none"}, "notes_on_the_results": {"notes": ["Every transition is moved up by 0.55 eV, which makes the least direct gap 1.84 eV, as in HSE06. The band gap in HSE06 is 1.56 eV, and without phonons nothing is absorbed between the two.", "The transition across r²SCAN+rVV10's least direct gap, at the zone-boundary point k = (1, 0, 0), is weak: its Kane energy 2|p|²/m is 0.08 eV, as a mean over polarisations. The first transition at that point whose mean Kane energy is 1 eV or more lies 1.45 eV higher.", "Direct absorption that is under 1 per μm, but can still matter in a thick piece, begins at the least direct gap of 1.84 eV.", "Some polarisation reaches 1 per μm at 2.75 eV, and at 3.07 eV all of them do, a spread of 0.33 eV. The first polarisation lies along b and the last at 12° from c, 90° apart.", "Up to 9 eV, the mean ε₂, smoothed by 0.1 eV, has peaks of 8.7 at 5.0 eV and 8.5 at 6.1 eV.", "Light of 589 nm lies above the direct gap, so the index there is the real part of a complex one, which we haven't tested and which can change fast with the wavelength. The mean index rises by 0.1466 from 656 to 486 nm, for an Abbe number of 11.2, which doesn't count, since the crystal absorbs at or near those wavelengths.", "Sunlight (AM1.5G) offers 27.0 mA/cm² above the band gap of 1.56 eV, of which a film 500 nm thick on a mirror, with no reflection at its front, absorbs 5.3 by direct transitions. With only the radiative loss of a perfect absorber with that gap, a film's efficiency would be 5.9%."]}, "run_times": {"this_property": ["HSE06 single point with band energies (8 atoms, 100 k-points, bands at 1 k-point): 27 s on 16 vCPUs (AMD EPYC).", "r²SCAN+rVV10 single point with independent-particle optics (8 atoms, 96 k-points, 48-point k-mesh for the optics, 90 bands, k·p interpolation between the k-points): 48 s on 4 vCPUs (AMD EPYC).", "r²SCAN+rVV10 single point with independent-particle optics (8 atoms, 96 k-points, 1 k-point for the optics, 18 empty bands): 31 s on 4 vCPUs (AMD EPYC).", "Together these used 12 vCPU-minutes."]}}